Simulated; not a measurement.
{"formula": "Ni5Cu7", "space_group": "Cmmm", "property": "Bader charges", "method": {"name": "r²SCAN, with Bader's analysis of the density", "program": "our DFT code", "known_error": "In our tests on over 100 crystals, our DFT code's and VASP's mean charges of an element differed by 0.01 e in the median, and by about 0.3 e at most, in perchlorates, where our DFT code's match a calculation with all the electrons."}, "notes": ["A Bader charge is not an oxidation state: in a salt it's usually smaller, and in an alloy it also counts how the atoms share the space.", "Our own script averages the atoms' charges, and gives any maximum of the density on a bond between two like atoms of a non-metal or metalloid to those atoms.", "Electrons between the atoms, as in an electride, count as an atom's unless the density has a maximum there.", "The remaining notes are on the crystal's structure and ground state.", "r²SCAN can give a metal moments that are too large, or that the real one lacks, and can choose the wrong order."], "caution": "The crystal's structure or ground state is in some doubt; see the notes after the results.", "values": {"mean_charges_e": {"Ni": -0.03, "Cu": 0.02}, "mean_basin_volumes_Å3": {"Ni": 11.1, "Cu": 10.9}}, "structure": {"cell": {"a": 5.001, "b": 14.974, "c": 3.521}, "sites": [["Ni", "2a", 0, 0, 0], ["Ni", "4f", 0.25, 0.25, 0.5], ["Ni", "4i", 0, 0.1681, 0], ["Cu", "2b", 0.5, 0, 0], ["Cu", "4i", 0, 0.3326, 0], ["Cu", "8q", 0.2473, 0.0838, 0.5]], "relaxed_in": "r²SCAN", "starting_structure": "a calculated one from the Alexandria database"}, "ground_state": {"method": "r²SCAN", "program": "our DFT code", "energy_above_hull_meV_per_atom": 40, "magnetic_order": "ferromagnetic", "kind_of_order_is_decided_in_this_method": false}, "notes_on_the_results": {"notes": ["The remaining notes are on the crystal's structure and ground state.", "The magnetic order is undecided, since the lowest states are too close to rank with confidence."]}, "run_times": {"this_property": ["Our DFT code, r²SCAN single point with Bader charges (12 atoms, 640 k-points, spin-polarised): 89 s on 16 vCPUs (Intel Xeon)."]}}